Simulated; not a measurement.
{"formula": "MoMnGaC", "space_group": "P-6m2", "property": "Bader charges", "method": {"name": "r²SCAN, with Bader's analysis of the density", "program": "our DFT code", "known_error": "In our tests on over 100 crystals, our DFT code's and VASP's mean charges of an element differed by 0.01 e in the median, and by about 0.3 e at most, in perchlorates, where our DFT code's match a calculation with all the electrons."}, "notes": ["Sites are numbered by element in the order of the structure's list, and are given only where an element's atoms differ by 0.05 e or more.", "A Bader charge is not an oxidation state: in a salt it's usually smaller, and in an alloy it also counts how the atoms share the space.", "Our own script averages the atoms' charges, and gives any maximum of the density on a bond between two like atoms of a non-metal or metalloid to those atoms.", "Electrons between the atoms, as in an electride, count as an atom's unless the density has a maximum there.", "The remaining notes are on the crystal's structure and ground state.", "r²SCAN can give a metal moments that are too large, or that the real one lacks, and can choose the wrong order."], "values": {"mean_charges_e": {"Mo": 0.83, "Mn": 0.85, "Ga": -0.25, "C": -1.43}, "charges_of_unlike_sites_e": {"Ga1": -0.29, "Ga2": -0.21}, "mean_basin_volumes_Å3": {"Mo": 13.7, "Mn": 10.0, "Ga": 16.3, "C": 9.4}}, "structure": {"cell": {"a": 2.981, "c": 12.835}, "sites": [["Mo", "2g", 0, 0, 0.3323], ["Mn", "2h", "1/3", "2/3", 0.1577], ["Ga", "1a", 0, 0, 0], ["Ga", "1d", "1/3", "2/3", 0.5], ["C", "2i", "2/3", "1/3", 0.2366]], "relaxed_in": "r²SCAN", "starting_structure": "a calculated one from the Open Quantum Materials Database"}, "ground_state": {"method": "r²SCAN", "program": "our DFT code", "energy_above_hull_meV_per_atom": 65, "magnetic_order": "antiferromagnetic"}, "run_times": {"this_property": ["Our DFT code, r²SCAN single point with Bader charges (8 atoms, 1,156 k-points, spin-polarised): 32 s on 16 vCPUs (AMD EPYC)."]}}